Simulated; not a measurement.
{"material": "amorphous Y₀.₇Si₀.₃O₁.₆₅ on Ga₂AsSb", "family": "amorphous insulators on silicon, germanium and other cubic channels", "design": {"channel": "Ga2AsSb", "host": "Y", "guest": "Si", "share": 0.3, "nitrogen": 0}, "what": "one periodic stack of amorphous Y₀.₇Si₀.₃O₁.₆₅ and Ga₂AsSb(001), with two interfaces", "formula": "Ga48Y38As20O101Sb20Si16", "method": "A stack is periodic, with two abrupt interfaces on Ga₂AsSb(001), and has no native oxide, interlayer, hydrogen or fixed charge. Both of the channel's faces end in Ga. The insulator has just enough extra anions to take the electrons of the faces' cut bonds. The channel is an unstrained, ordered cell of eight atoms, and not a random alloy. The insulator was melted and quenched between the faces by the learned potential PET-MAD, with every mass set to 25 u, under restraints that keep the channel whole, its back bonds free of anions, the anions apart and the film unpolarised. Then r²SCAN relaxed it for up to about eight steps at one k-point, with the channel's inner planes held, and lined up the two sides by the potentials at their atoms. The insulator's edges are medians over 6 cells of the glass alone, which PET-MAD quenched and r²SCAN relaxed. They are from PBE0 with 1/ε∞ of exact exchange, in one snapshot of PET-MAD's zero-point and 300 K vibrations. The channel's edges are HSE06's at r²SCAN's lattice, with the valence edge raised as spin–orbit coupling raises r²SCAN's. The code is our DFT code, but for the channel's lattice and spin–orbit shift and the glass's ε∞, which are VASP's.", "check_against_measurements": {"summary": "This method failed its check, against internal photoemission from one group on 12 channels and photoemission from seven groups on silicon. Between channels, a change in the insulator's conduction edge over the channel's valence edge was 0.68 eV off (root mean square), where 0.5 was allowed and predicting no change gives 0.70. A change of insulator was 0.69 eV off for electrons, against 0.64, and 0.87 for holes, against 0.92. Without silica, both were about twice as far off as predicting no change. Against internal photoemission, the conduction edges of insulators other than silica lay 0.5 eV too low on silicon, on average, and 0.5 eV too high on germanium. Barriers for holes were 0.7 eV too high on average, and Al₂O₃'s and HfO₂'s on silicon 0.9 to 2.3 eV too high. Nine of the alloy channels weren't compared, SiGe among them. The channel's gap, which the barrier for electrons subtracts, is unchecked, as are the density, the permittivity and the bonds.", "properties": {}}, "caveats": ["The potential feels no long-range field, and it sets where the ions near the interface end up, and so the interface's dipole. Melting eight pairs again in r²SCAN moved their mean barriers by up to 0.7 eV, and the standard errors leave that out.", "A stack has a gap if r²SCAN gives it over 0.3 eV at its one k-point. The others are averaged in, and the mean is unsound if they are the majority.", "By our own rule, a cell is partly crystallised if its cations' strongest Bragg peak is over half a perfect crystal's. Glassy ones have 0.15 to 0.4 of it, and some lie between.", "The hybrid's gaps of these glasses can miss those of real films by about 2 eV either way. Silica's is 9.9 eV against a measured 8.9 (Afanas'ev and Stesmans, 2000)."], "this_stack": {"electron_barrier_ev": 2.386, "hole_barrier_ev": 3.761, "r2scan_gap_at_one_k_point_ev": 1.288}, "mean_of_all_stacks": {"electron_barrier_ev": 2.534, "hole_barrier_ev": 3.611, "percent_with_a_gap": 100.0}, "partly_crystallised": false, "strongest_bragg_peak_of_the_cations": 0.175, "mean_atom_of_the_channel_faces": {"bonds_to_insulator_anions": 2.0, "bonds_to_insulator_cations": 0.125, "bonds_along_the_face": 0.0, "share_with_under_four_bonds": 0.062}, "largest_force_left_ev_angstrom": 0.098, "quench_ps": 13.8, "structure_from_learned_potential": {"lattice_angstrom": [[11.814, 0.0, 0.0], [0.0, 11.814, 0.0], [0.0, 0.0, 33.026]], "sites_fractional": [["Ga", 0.0217, 0.9827, 0.4454], ["Ga", 0.2691, 0.2913, 0.4446], ["Ga", 0.0151, 0.5106, 0.4452], ["Ga", 0.2182, 0.7139, 0.4468], ["Ga", 0.4716, 0.9916, 0.4555], ["Ga", 0.7825, 0.3087, 0.4548], ["Ga", 0.5007, 0.4879, 0.4335], ["Ga", 0.799, 0.7974, 0.4537], ["As", 0.1289, 0.3839, 0.4007], ["Sb", 0.3784, 0.1317, 0.4028], ["As", 0.1337, 0.8657, 0.3999], ["Sb", 0.3753, 0.6329, 0.3978], ["As", 0.6414, 0.3727, 0.4006], ["Sb", 0.8805, 0.1342, 0.4113], ["As", 0.6292, 0.8827, 0.4092], ["Sb", 0.873, 0.6351, 0.4045], ["Ga", 0.0094, 0.2488, 0.3601], ["Ga", 0.2432, 0.001, 0.3577], ["Ga", 0.0093, 0.7499, 0.3573], ["Ga", 0.2435, 0.5036, 0.3557], ["Ga", 0.5166, 0.2497, 0.3571], ["Ga", 0.7445, 0.0067, 0.3622], ["Ga", 0.5214, 0.7595, 0.3591], ["Ga", 0.7454, 0.5078, 0.3573], ["As", 0.125, 0.125, 0.313], ["Sb", 0.375, 0.375, 0.313], ["As", 0.125, 0.625, 0.313], ["Sb", 0.375, 0.875, 0.313], ["As", 0.625, 0.125, 0.313], ["Sb", 0.875, 0.375, 0.313], ["As", 0.625, 0.625, 0.313], ["Sb", 0.875, 0.875, 0.313], ["Ga", 0.0087, 0.0, 0.2683], ["Ga", 0.2413, 0.25, 0.2683], ["Ga", 0.0087, 0.5, 0.2683], ["Ga", 0.2413, 0.75, 0.2683], ["Ga", 0.5087, 0.0, 0.2683], ["Ga", 0.7413, 0.25, 0.2683], ["Ga", 0.5087, 0.5, 0.2683], ["Ga", 0.7413, 0.75, 0.2683], ["As", 0.125, 0.375, 0.2236], ["Sb", 0.375, 0.125, 0.2236], ["As", 0.125, 0.875, 0.2236], ["Sb", 0.375, 0.625, 0.2236], ["As", 0.625, 0.375, 0.2236], ["Sb", 0.875, 0.125, 0.2236], ["As", 0.625, 0.875, 0.2236], ["Sb", 0.875, 0.625, 0.2236], ["Ga", 0.0087, 0.25, 0.1789], ["Ga", 0.2413, 0.0, 0.1789], ["Ga", 0.0087, 0.75, 0.1789], ["Ga", 0.2413, 0.5, 0.1789], ["Ga", 0.5087, 0.25, 0.1789], ["Ga", 0.7413, 0.0, 0.1789], ["Ga", 0.5087, 0.75, 0.1789], ["Ga", 0.7413, 0.5, 0.1789], ["As", 0.125, 0.125, 0.1341], ["Sb", 0.375, 0.375, 0.1341], ["As", 0.125, 0.625, 0.1341], ["Sb", 0.375, 0.875, 0.1341], ["As", 0.625, 0.125, 0.1341], ["Sb", 0.875, 0.375, 0.1341], ["As", 0.625, 0.625, 0.1341], ["Sb", 0.875, 0.875, 0.1341], ["Ga", 0.0129, 0.0023, 0.0867], ["Ga", 0.2338, 0.2527, 0.0865], ["Ga", 0.9953, 0.5115, 0.089], ["Ga", 0.245, 0.7441, 0.0882], ["Ga", 0.5016, 0.0076, 0.0888], ["Ga", 0.7471, 0.2432, 0.0896], ["Ga", 0.5089, 0.4996, 0.0896], ["Ga", 0.7421, 0.7492, 0.0892], ["As", 0.0916, 0.3739, 0.0462], ["Sb", 0.3633, 0.1206, 0.0385], ["As", 0.1391, 0.8725, 0.0416], ["Sb", 0.3604, 0.6015, 0.0404], ["As", 0.6306, 0.3761, 0.0478], ["Sb", 0.8652, 0.1122, 0.0427], ["As", 0.6307, 0.8864, 0.0476], ["Sb", 0.8672, 0.6342, 0.0379], ["Ga", 0.9503, 0.2651, 0.9944], ["Ga", 0.2645, 0.9681, 0.9865], ["Ga", 0.0191, 0.7604, 0.9957], ["Ga", 0.1618, 0.5096, 0.9982], ["Ga", 0.5282, 0.2391, 0.0065], ["Ga", 0.7204, 0.0044, 0.9889], ["Ga", 0.5147, 0.7419, 0.0185], ["Ga", 0.7499, 0.4752, 0.9963], ["O", 0.3947, 0.0086, 0.6279], ["O", 0.4085, 0.0395, 0.7117], ["O", 0.125, 0.841, 0.5507], ["O", 0.0507, 0.0432, 0.6062], ["Y", 0.5574, 0.8887, 0.8369], ["Y", 0.7834, 0.3888, 0.9064], ["O", 0.8678, 0.378, 0.7581], ["O", 0.299, 0.4121, 0.6729], ["O", 0.9082, 0.1532, 0.7664], ["O", 0.3551, 0.2082, 0.6657], ["O", 0.1752, 0.9468, 0.7657], ["O", 0.1694, 0.6483, 0.8051], ["Y", 0.1027, 0.3371, 0.9086], ["O", 0.4909, 0.0588, 0.8706], ["O", 0.9908, 0.8251, 0.9461], ["O", 0.9723, 0.7056, 0.5938], ["O", 0.928, 0.8791, 0.4715], ["O", 0.2151, 0.4205, 0.9584], ["Y", 0.2093, 0.9516, 0.598], ["O", 0.5985, 0.1359, 0.5746], ["O", 0.0739, 0.739, 0.7434], ["Y", 0.2797, 0.8957, 0.8894], ["O", 0.2426, 0.0975, 0.5538], ["O", 0.8328, 0.236, 0.6943], ["Y", 0.9928, 0.0251, 0.9273], ["O", 0.694, 0.0848, 0.6631], ["Si", 0.2275, 0.0957, 0.5038], ["O", 0.3735, 0.5071, 0.5372], ["O", 0.3227, 0.3251, 0.5962], ["O", 0.3809, 0.8824, 0.9559], ["Si", 0.4656, 0.128, 0.8291], ["Y", 0.7199, 0.4933, 0.7649], ["O", 0.7089, 0.3005, 0.815], ["O", 0.6163, 0.4393, 0.8726], ["Y", 0.287, 0.3103, 0.8296], ["O", 0.363, 0.869, 0.5695], ["Y", 0.1706, 0.2883, 0.5624], ["Y", 0.2683, 0.7265, 0.5442], ["O", 0.134, 0.335, 0.7922], ["O", 0.1118, 0.6154, 0.4698], ["O", 0.6665, 0.5032, 0.9502], ["O", 0.9507, 0.9378, 0.7849], ["Y", 0.8997, 0.3428, 0.5336], ["O", 0.3716, 0.8739, 0.8276], ["Si", 0.7001, 0.2149, 0.6782], ["O", 0.1223, 0.0316, 0.4844], ["Y", 0.3867, 0.4246, 0.9375], ["Si", 0.8157, 0.6497, 0.8494], ["O", 0.3452, 0.4932, 0.8162], ["O", 0.9938, 0.0211, 0.7085], ["O", 0.3754, 0.3759, 0.7538], ["Y", 0.5828, 0.1365, 0.9253], ["Si", 0.9519, 0.0932, 0.5771], ["O", 0.3521, 0.0476, 0.4918], ["Y", 0.4848, 0.3298, 0.703], ["O", 0.088, 0.6265, 0.972], ["O", 0.5711, 0.8737, 0.6778], ["O", 0.7243, 0.9681, 0.8304], ["O", 0.0024, 0.186, 0.5459], ["Y", 0.4841, 0.8166, 0.6238], ["Si", 0.9117, 0.0183, 0.7476], ["O", 0.8574, 0.3782, 0.9707], ["O", 0.7386, 0.2856, 0.5078], ["O", 0.0432, 0.4211, 0.5659], ["Y", 0.6472, 0.5143, 0.6499], ["Si", 0.0484, 0.727, 0.635], ["O", 0.6931, 0.7139, 0.8432], ["O", 0.8251, 0.5397, 0.8197], ["Y", 0.1414, 0.8816, 0.7048], ["O", 0.5546, 0.4396, 0.7964], ["O", 0.8706, 0.1567, 0.6102], ["O", 0.5437, 0.9512, 0.5019], ["Y", 0.0879, 0.8221, 0.8139], ["O", 0.6123, 0.4576, 0.7099], ["O", 0.143, 0.9576, 0.8524], ["O", 0.5076, 0.8099, 0.8952], ["O", 0.7853, 0.9742, 0.7387], ["O", 0.9322, 0.3456, 0.8704], ["O", 0.8246, 0.5582, 0.6602], ["Si", 0.4301, 0.4863, 0.7791], ["O", 0.7138, 0.2181, 0.8941], ["Y", 0.948, 0.8281, 0.5368], ["Y", 0.0164, 0.1508, 0.6609], ["O", 0.502, 0.6748, 0.5662], ["O", 0.21, 0.0332, 0.6681], ["Y", 0.7784, 0.8349, 0.7881], ["Y", 0.5942, 0.7882, 0.5263], ["O", 0.9805, 0.7933, 0.6705], ["Si", 0.4456, 0.4251, 0.506], ["Si", 0.5107, 0.8519, 0.9419], ["Si", 0.9088, 0.2675, 0.7353], ["O", 0.7801, 0.6679, 0.7472], ["O", 0.5583, 0.7366, 0.9645], ["O", 0.0732, 0.5976, 0.6529], ["O", 0.7942, 0.4276, 0.5796], ["Si", 0.2791, 0.3079, 0.6411], ["O", 0.6416, 0.143, 0.989], ["O", 0.1474, 0.2678, 0.6357], ["O", 0.5452, 0.5064, 0.487], ["O", 0.4917, 0.2642, 0.8386], ["O", 0.4848, 0.3118, 0.5273], ["O", 0.584, 0.8535, 0.767], ["O", 0.5295, 0.4697, 0.5971], ["Si", 0.1372, 0.6242, 0.7589], ["O", 0.3247, 0.6075, 0.6019], ["O", 0.4646, 0.5974, 0.756], ["O", 0.6148, 0.2079, 0.7174], ["O", 0.5953, 0.9566, 0.9487], ["O", 0.2172, 0.2349, 0.4947], ["O", 0.0865, 0.5179, 0.8747], ["O", 0.9136, 0.4057, 0.4706], ["O", 0.0332, 0.2748, 0.714], ["Si", 0.3455, 0.0661, 0.6693], ["Y", 0.6058, 0.0072, 0.7219], ["O", 0.2332, 0.5716, 0.7296], ["Y", 0.6293, 0.3169, 0.5672], ["O", 0.6493, 0.3091, 0.6468], ["O", 0.3321, 0.1287, 0.8147], ["O", 0.3235, 0.7868, 0.701], ["Y", 0.9912, 0.445, 0.8207], ["O", 0.8758, 0.9872, 0.5603], ["O", 0.4186, 0.5821, 0.9065], ["O", 0.5267, 0.0641, 0.7922], ["Y", 0.0857, 0.1063, 0.8247], ["Y", 0.7895, 0.1379, 0.8417], ["Y", 0.7165, 0.0284, 0.6017], ["O", 0.4826, 0.2728, 0.953], ["O", 0.2872, 0.3958, 0.8857], ["O", 0.1863, 0.9913, 0.9402], ["O", 0.6092, 0.8873, 0.5816], ["O", 0.0236, 0.2086, 0.95], ["O", 0.1755, 0.7447, 0.8816], ["O", 0.4981, 0.6467, 0.6601], ["O", 0.3159, 0.7621, 0.4853], ["Y", 0.3488, 0.9728, 0.7746], ["Y", 0.9353, 0.5198, 0.6079], ["O", 0.3755, 0.3988, 0.4629], ["O", 0.7683, 0.7629, 0.5081], ["O", 0.161, 0.2182, 0.8653], ["Si", 0.5991, 0.3567, 0.8342], ["Y", 0.9228, 0.6437, 0.7079], ["Y", 0.2638, 0.5836, 0.8651], ["Y", 0.5942, 0.6214, 0.9058], ["Y", 0.451, 0.0381, 0.5533], ["Si", 0.4368, 0.5574, 0.5789], ["O", 0.0378, 0.5275, 0.7526], ["O", 0.1732, 0.7874, 0.6341], ["O", 0.8321, 0.6047, 0.8956], ["O", 0.8271, 0.014, 0.9506], ["Y", 0.2879, 0.6244, 0.6671], ["O", 0.9479, 0.0851, 0.8648], ["Y", 0.1752, 0.3914, 0.7324], ["Y", 0.0186, 0.6738, 0.9093], ["Y", 0.5033, 0.742, 0.72], ["O", 0.9191, 0.7384, 0.8374]]}, "structure_after_r2scan": {"lattice_angstrom": [[11.814, 0.0, 0.0], [0.0, 11.814, 0.0], [0.0, 0.0, 33.026]], "sites_fractional": [["Ga", 0.0176, 0.9767, 0.4462], ["Ga", 0.2752, 0.2898, 0.4468], ["Ga", 0.016, 0.5071, 0.4463], ["Ga", 0.2198, 0.7087, 0.4481], ["Ga", 0.4743, 0.9804, 0.4545], ["Ga", 0.7819, 0.3053, 0.4542], ["Ga", 0.499, 0.4955, 0.4329], ["Ga", 0.7925, 0.7942, 0.4529], ["As", 0.1316, 0.3804, 0.4024], ["Sb", 0.3821, 0.1303, 0.4044], ["As", 0.1332, 0.8629, 0.4011], ["Sb", 0.3715, 0.6342, 0.3965], ["As", 0.64, 0.3758, 0.4017], ["Sb", 0.8823, 0.1324, 0.4117], ["As", 0.6304, 0.8811, 0.408], ["Sb", 0.876, 0.6337, 0.4052], ["Ga", 0.0102, 0.2481, 0.3601], ["Ga", 0.2432, 0.0012, 0.3588], ["Ga", 0.0097, 0.7496, 0.3572], ["Ga", 0.2414, 0.5008, 0.3556], ["Ga", 0.5161, 0.2501, 0.3575], ["Ga", 0.7463, 0.0084, 0.3615], ["Ga", 0.5208, 0.7591, 0.358], ["Ga", 0.7467, 0.509, 0.3576], ["As", 0.125, 0.125, 0.313], ["Sb", 0.375, 0.375, 0.313], ["As", 0.125, 0.625, 0.313], ["Sb", 0.375, 0.875, 0.313], ["As", 0.625, 0.125, 0.313], ["Sb", 0.875, 0.375, 0.313], ["As", 0.625, 0.625, 0.313], ["Sb", 0.875, 0.875, 0.313], ["Ga", 0.0087, 0.0, 0.2683], ["Ga", 0.2413, 0.25, 0.2683], ["Ga", 0.0087, 0.5, 0.2683], ["Ga", 0.2413, 0.75, 0.2683], ["Ga", 0.5087, 0.0, 0.2683], ["Ga", 0.7413, 0.25, 0.2683], ["Ga", 0.5087, 0.5, 0.2683], ["Ga", 0.7413, 0.75, 0.2683], ["As", 0.125, 0.375, 0.2236], ["Sb", 0.375, 0.125, 0.2236], ["As", 0.125, 0.875, 0.2236], ["Sb", 0.375, 0.625, 0.2236], ["As", 0.625, 0.375, 0.2236], ["Sb", 0.875, 0.125, 0.2236], ["As", 0.625, 0.875, 0.2236], ["Sb", 0.875, 0.625, 0.2236], ["Ga", 0.0087, 0.25, 0.1789], ["Ga", 0.2413, 0.0, 0.1789], ["Ga", 0.0087, 0.75, 0.1789], ["Ga", 0.2413, 0.5, 0.1789], ["Ga", 0.5087, 0.25, 0.1789], ["Ga", 0.7413, 0.0, 0.1789], ["Ga", 0.5087, 0.75, 0.1789], ["Ga", 0.7413, 0.5, 0.1789], ["As", 0.125, 0.125, 0.1341], ["Sb", 0.375, 0.375, 0.1341], ["As", 0.125, 0.625, 0.1341], ["Sb", 0.375, 0.875, 0.1341], ["As", 0.625, 0.125, 0.1341], ["Sb", 0.875, 0.375, 0.1341], ["As", 0.625, 0.625, 0.1341], ["Sb", 0.875, 0.875, 0.1341], ["Ga", 0.0122, 0.0025, 0.0869], ["Ga", 0.2323, 0.2526, 0.0864], ["Ga", 0.9935, 0.5127, 0.0891], ["Ga", 0.2428, 0.7459, 0.0882], ["Ga", 0.4999, 0.0087, 0.0891], ["Ga", 0.7448, 0.2449, 0.0905], ["Ga", 0.5061, 0.5014, 0.0895], ["Ga", 0.7412, 0.7496, 0.0893], ["As", 0.0892, 0.3725, 0.0466], ["Sb", 0.3613, 0.1196, 0.0384], ["As", 0.1358, 0.8732, 0.0413], ["Sb", 0.3556, 0.603, 0.0398], ["As", 0.6286, 0.3761, 0.0487], ["Sb", 0.8621, 0.1124, 0.0437], ["As", 0.6298, 0.8882, 0.0481], ["Sb", 0.8642, 0.6339, 0.0376], ["Ga", 0.9486, 0.2651, 0.996], ["Ga", 0.2621, 0.9658, 0.9862], ["Ga", 0.0163, 0.7589, 0.9955], ["Ga", 0.162, 0.5112, 0.9994], ["Ga", 0.5259, 0.2398, 0.0074], ["Ga", 0.7154, 0.0063, 0.9894], ["Ga", 0.5116, 0.7433, 0.0199], ["Ga", 0.7472, 0.4731, 0.9973], ["O", 0.3834, 0.9897, 0.6272], ["O", 0.3978, 0.022, 0.7111], ["O", 0.1145, 0.8206, 0.5502], ["O", 0.0431, 0.0234, 0.606], ["Y", 0.548, 0.8773, 0.8365], ["Y", 0.7731, 0.3777, 0.9082], ["O", 0.8602, 0.3613, 0.7591], ["O", 0.2832, 0.3935, 0.6748], ["O", 0.9021, 0.1381, 0.7664], ["O", 0.3465, 0.1911, 0.6648], ["O", 0.1698, 0.9231, 0.7644], ["O", 0.1635, 0.6434, 0.8054], ["Y", 0.0965, 0.3351, 0.9113], ["O", 0.4751, 0.0466, 0.8721], ["O", 0.9881, 0.8221, 0.9456], ["O", 0.96, 0.6852, 0.594], ["O", 0.9214, 0.8742, 0.4721], ["O", 0.2095, 0.4197, 0.9593], ["Y", 0.2025, 0.9313, 0.5967], ["O", 0.5909, 0.1183, 0.5731], ["O", 0.0644, 0.7207, 0.7419], ["Y", 0.2686, 0.8937, 0.8893], ["O", 0.2394, 0.0795, 0.5536], ["O", 0.8237, 0.2175, 0.6951], ["Y", 0.9879, 0.023, 0.9275], ["O", 0.6871, 0.0664, 0.6623], ["Si", 0.2307, 0.0837, 0.5035], ["O", 0.3751, 0.5118, 0.5405], ["O", 0.3112, 0.3176, 0.5971], ["O", 0.376, 0.88, 0.9544], ["Si", 0.453, 0.116, 0.8304], ["Y", 0.7092, 0.4721, 0.7673], ["O", 0.6959, 0.2937, 0.8157], ["O", 0.6049, 0.4272, 0.8754], ["Y", 0.2776, 0.2998, 0.8322], ["O", 0.3521, 0.8387, 0.5704], ["Y", 0.1658, 0.2692, 0.5623], ["Y", 0.2536, 0.7012, 0.5432], ["O", 0.1205, 0.3089, 0.7947], ["O", 0.1121, 0.6118, 0.473], ["O", 0.6601, 0.4987, 0.9519], ["O", 0.9412, 0.9217, 0.7845], ["Y", 0.8984, 0.3288, 0.5324], ["O", 0.3613, 0.8638, 0.8282], ["Si", 0.6922, 0.1958, 0.6779], ["O", 0.1242, 0.0224, 0.4838], ["Y", 0.3815, 0.424, 0.9381], ["Si", 0.8075, 0.6385, 0.8498], ["O", 0.3252, 0.4809, 0.8143], ["O", 0.9856, 0.0035, 0.7088], ["O", 0.368, 0.3561, 0.7549], ["Y", 0.5664, 0.1333, 0.9257], ["Si", 0.9442, 0.0755, 0.5773], ["O", 0.3553, 0.035, 0.4921], ["Y", 0.4765, 0.313, 0.7027], ["O", 0.0828, 0.6238, 0.9724], ["O", 0.5616, 0.8577, 0.6772], ["O", 0.7153, 0.9542, 0.8301], ["O", 0.9953, 0.1696, 0.5467], ["Y", 0.4776, 0.7891, 0.6235], ["Si", 0.9024, 0.0034, 0.7476], ["O", 0.8526, 0.3745, 0.9717], ["O", 0.7377, 0.2751, 0.5068], ["O", 0.0414, 0.4051, 0.5661], ["Y", 0.6465, 0.4944, 0.6519], ["Si", 0.0322, 0.7113, 0.6354], ["O", 0.6854, 0.7023, 0.8423], ["O", 0.8166, 0.5253, 0.8216], ["Y", 0.1292, 0.865, 0.7035], ["O", 0.5395, 0.4322, 0.8], ["O", 0.8638, 0.1378, 0.6109], ["O", 0.5373, 0.9222, 0.5002], ["Y", 0.0813, 0.8154, 0.8142], ["O", 0.6074, 0.435, 0.7123], ["O", 0.1323, 0.955, 0.8521], ["O", 0.5116, 0.8035, 0.8961], ["O", 0.7753, 0.9612, 0.7389], ["O", 0.9252, 0.3393, 0.8738], ["O", 0.8257, 0.5311, 0.6623], ["Si", 0.4165, 0.4709, 0.779], ["O", 0.7011, 0.2073, 0.8941], ["Y", 0.938, 0.8112, 0.5353], ["Y", 0.0095, 0.1319, 0.6605], ["O", 0.5269, 0.6526, 0.5732], ["O", 0.1999, 0.0172, 0.6684], ["Y", 0.768, 0.8201, 0.7877], ["Y", 0.5834, 0.7563, 0.5225], ["O", 0.961, 0.7729, 0.671], ["Si", 0.4471, 0.4401, 0.506], ["Si", 0.5074, 0.8492, 0.9422], ["Si", 0.9008, 0.2524, 0.7352], ["O", 0.7697, 0.6495, 0.7485], ["O", 0.5546, 0.7356, 0.9659], ["O", 0.0669, 0.5832, 0.6536], ["O", 0.7926, 0.4093, 0.5797], ["Si", 0.268, 0.2917, 0.6417], ["O", 0.638, 0.1452, 0.9881], ["O", 0.1381, 0.2478, 0.6354], ["O", 0.5359, 0.5339, 0.4866], ["O", 0.4809, 0.2519, 0.8413], ["O", 0.4972, 0.329, 0.525], ["O", 0.5739, 0.8393, 0.7668], ["O", 0.5227, 0.4466, 0.6014], ["Si", 0.129, 0.6104, 0.7602], ["O", 0.3356, 0.6068, 0.6062], ["O", 0.4505, 0.5788, 0.7542], ["O", 0.6041, 0.1884, 0.7165], ["O", 0.5882, 0.9565, 0.9501], ["O", 0.2223, 0.2245, 0.4959], ["O", 0.0796, 0.5119, 0.875], ["O", 0.9128, 0.4015, 0.4711], ["O", 0.0249, 0.2615, 0.7137], ["Si", 0.3357, 0.0487, 0.6683], ["Y", 0.5958, 0.9892, 0.7203], ["O", 0.2228, 0.5534, 0.7311], ["Y", 0.6279, 0.3006, 0.5673], ["O", 0.6437, 0.2911, 0.6471], ["O", 0.3207, 0.119, 0.8149], ["O", 0.3173, 0.7629, 0.697], ["Y", 0.9816, 0.433, 0.8227], ["O", 0.8677, 0.9703, 0.5601], ["O", 0.4138, 0.5793, 0.9054], ["O", 0.5168, 0.052, 0.7941], ["Y", 0.0737, 0.109, 0.8265], ["Y", 0.7742, 0.1253, 0.8417], ["Y", 0.7064, 0.0076, 0.6007], ["O", 0.4753, 0.2732, 0.9543], ["O", 0.2807, 0.3923, 0.8867], ["O", 0.1806, 0.9888, 0.9406], ["O", 0.5912, 0.8752, 0.5789], ["O", 0.0206, 0.2047, 0.9521], ["O", 0.1665, 0.7404, 0.8813], ["O", 0.5159, 0.6283, 0.6617], ["O", 0.3201, 0.7449, 0.488], ["Y", 0.3395, 0.9614, 0.7748], ["Y", 0.9321, 0.4978, 0.6088], ["O", 0.3733, 0.408, 0.4646], ["O", 0.7597, 0.7502, 0.5066], ["O", 0.1544, 0.21, 0.8695], ["Si", 0.5861, 0.3472, 0.8366], ["Y", 0.9125, 0.6236, 0.7098], ["Y", 0.2569, 0.579, 0.8648], ["Y", 0.5911, 0.6176, 0.9071], ["Y", 0.4507, 0.0046, 0.5535], ["Si", 0.4435, 0.5462, 0.5835], ["O", 0.0313, 0.5107, 0.757], ["O", 0.1547, 0.7752, 0.6351], ["O", 0.821, 0.5981, 0.8967], ["O", 0.8257, 0.0101, 0.9525], ["Y", 0.2646, 0.6074, 0.6677], ["O", 0.9345, 0.0826, 0.8649], ["Y", 0.1663, 0.3735, 0.7353], ["Y", 0.01, 0.6694, 0.9091], ["Y", 0.498, 0.7227, 0.7188], ["O", 0.9121, 0.7258, 0.838]]}, "definitions": "The barrier for holes is the channel's valence edge less the insulator's, and that for electrons is the insulator's conduction edge less the channel's. By our own rule, the glass's valence edge passes over one filled level for every 20 anions, which in oxides usually puts it 0.2 to 0.7 eV under the highest, and with nitrogen can put it further. Its conduction edge passes over up to as many empty levels that are spread over fewer than ten atoms.", "run_times": ["r²SCAN and HSE06 on the channel's crystal in our DFT code (8 atoms): 91 s on 16 vCPUs (AMD EPYC).", "melt, quench and vibrations of the glass with PET-MAD, 6 runs (106 atoms): 1,943 to 2,225 s each on 4 vCPUs (AMD EPYC).", "r²SCAN relaxation of the glass in our DFT code, 6 runs (106 atoms): 108 to 1,017 s each on 16 vCPUs (AMD EPYC, Intel Xeon).", "levels of the glass in our DFT code, once with HSE06 and twice with dielectric-dependent PBE0, 6 runs (106 atoms): 289 to 596 s each on 16 vCPUs (AMD EPYC, Intel Xeon).", "melt and quench of the insulator on the channel with PET-MAD, 10 runs (243 atoms): 502 to 1,318 s each on 16 vCPUs (AMD EPYC, Intel Xeon).", "r²SCAN relaxation of the stack in our DFT code, 10 runs (243 atoms): 240 to 669 s each on 16 vCPUs (AMD EPYC, Intel Xeon)."]}